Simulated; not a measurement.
{"formula": "K2Cd2F7", "space_group": "Cmmm", "property": "band gap", "method": {"name": "HSE06, without phonons or spin–orbit coupling", "program": "dft", "known_error": "In our tests HSE06 and r²SCAN disagreed on which magnets are half-metals, as on Co₂MnSi and Co₂FeSi, and we have no test of one spin's gap against measurement."}, "notes": ["HSE06 exaggerates a metal's splitting of the spins, and can make a half-metal of one that really has no such gap, or no moments.", "The calculation keeps the crystal's symmetry, so it could miss a gap that needs orbitals or charges to order, or atoms to pair.", "The remaining notes are on the crystal's structure and ground state.", "r²SCAN can give a metal moments that are too large, or that the real one lacks, and can choose the wrong order."], "caution": "The crystal's structure or ground state is in some doubt; see the notes after the results.", "values": {"band_gap_eV": 0.0, "gap_of_one_spin_eV": 6.64, "sizes_of_the_largest_moments_within_atomic_spheres_μB": {"F": 0.23}}, "structure": {"cell": {"a": 7.181, "b": 8.188, "c": 5.986}, "sites": [["K", "4g", 0.266, 0, 0], ["Cd", "4j", 0, 0.2256, 0.5], ["F", "2c", 0.5, 0, 0.5], ["F", "4k", 0, 0, 0.2809], ["F", "8m", 0.25, 0.25, 0.2734]], "relaxed_in": "r²SCAN", "starting_structure": "a calculated one from the Alexandria database"}, "ground_state": {"method": "r²SCAN", "program": "dft", "energy_above_hull_meV_per_atom": 84, "band_gap_eV": 0.0, "magnetic_order": "ferromagnetic", "kind_of_order_is_decided_in_this_method": false}, "notes_on_the_results": {"notes": ["It is a half-metal in HSE06: the majority spin has a gap of 6.64 eV, with the Fermi level about 0.7 eV above the gap's lower edge.", "In r²SCAN it is a half-metal too.", "The remaining notes are on the crystal's structure and ground state.", "The magnetic order is undecided, since a rougher run with opposed spins, which are slight within the atomic spheres, ended near or below parallel spins and wasn't followed up.", "The crystal's carriers and moments are those of holes in its anions' p bands. A functional without exact exchange spreads such holes too far, and so can a hybrid on the same symmetric structure. A real crystal would probably trap them, on single anions or in bonds between two, and not be a magnetic metal."]}, "run_times": {"this_property": ["HSE06 single point with band energies (11 atoms, 108 k-points, bands at 8 k-points, spin-polarised): 2.8 min on 16 vCPUs (Intel Xeon)."]}}